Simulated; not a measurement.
{"step": "CH3OH* → CH2OH* + H*", "face": "Al₃Sc(111)", "about": "Part of a network of reactions for the thermal atomic layer deposition of Al3Sc on itself. The slab was cut from the crystal at rev-vdW-DF2's lattice (a = 4.094 Å), and is 7.3 Å thick, with its lowest 50% of atoms held and Al and Sc outermost. In rev-vdW-DF2 it had the lowest surface energy of 9 endings of 5 low-index faces that aren't polar, each in its smallest cell, at chemical potentials midway between those of the film's equilibria with its two neighbouring solids. In rev-vdW-DF2's tests of this slab with Cl, CO and an adatom, a finer k-mesh than the energies' moved an energy of adsorption by up to 0.03 eV (2.3%), a wider cell (where the site was the same) by 0.04 eV (2.8%), and more held layers by 0.11 eV (7.6%), where the percentages are of those energies' mean size.", "method": "Plane-wave PAW DFT in our DFT code. rev-vdW-DF2 made the structures and vibrations, from starts that learned potentials proposed, and r²SCAN+rVV10, optB88-vdW and RPBE are single points on those structures. optB88-vdW is close kin to rev-vdW-DF2, so their agreement shows little, and RPBE has no dispersion, so it binds large fragments too weakly. A star marks what is adsorbed. Each fragment is alone in its cell on a clean face, where a film that grows is crowded and rough. Energies are electronic, with no zero-point energy unless they say so. The slab is Al48Sc16, with its lowest 32 atoms held, in a cell of 1.16 nm² by 25 Å, with a dipole correction. Its k-mesh is 2×2 shifted for structures and 3×3 shifted for energies, which are extrapolated from a Gaussian smearing of 0.2 eV. Each energy had a search for lower electronic states. rev-vdW-DF2's also tested for a magnet, and the other methods have spin only where it found one. Wavenumbers are with the slab held still, so by the reduced mass the stretch of a bond to one of its atoms is too low, by up to about half where that atom is much the lighter. Reactants and products are each at their lowest found, and apart, from runs that aren't among those timed here. Free molecules and solids were relaxed in rev-vdW-DF2 too, in cells and meshes of their own, and each method has one cutoff for them and the slab. Atoms count as bonded within 1.22 times the sum of their covalent radii plus 0.1 Å, and hollows of different stacking aren't told apart.", "search": "The learned potential PET-MAD began 18 scans and 40 guesses with the bonds half made, and refined the lowest, which it also tried at 24 other places. Another learned potential climbed from 32 copies of the lowest tops. DFT tried 4 of the lowest paths, and a lower one may exist. Moves between sites and conformers are taken to be faster than the step. One calculator jumped between all these structures, which is the likely cause of any warning on its trajectory's energy.", "known_errors": ["Against 15 barriers of small molecules on Ru, Rh, Ir and NiAl, derived from measurements (three are those of functionals that match molecular beams, one of them RPBE), the mean absolute error was 0.41 eV (46% of the mean size) in rev-vdW-DF2, 0.50 (55%) in r²SCAN+rVV10, 0.35 (39%) in optB88-vdW and 0.16 (18%) in RPBE. On average rev-vdW-DF2 put the 7 from the gas 0.56 eV (77%) too low, the 5 splittings on the surface 0.29 eV (31%) too low and the 3 recombinations 0.28 eV (22%) too high. In rev-vdW-DF2, 29 differences between them of over 0.2 eV (0.87 on average) were 58% off, and 86% had the right sign. So rev-vdW-DF2 missed our pass mark (0.2 eV and 25%, with differences under 50% off and 85% right in sign). RPBE met it. Trends between faces are barely tested. No measured case had a halogen, a precursor or a large ligand, or was on Mo or a silicide.", "A random 162 steps were searched again on PET-MAD alone, about three times as hard and from another seed. In rev-vdW-DF2 its top was over 0.1 eV lower (about 14% of a typical barrier) in 24, and that much higher in 11. Only 10 of the lower ones were converged saddles that lead to the products, and those were at most 0.5 eV lower.", "As a test of the program alone, VASP made r²SCAN+rVV10 single points on the same structures for 1099 steps of smaller fragments without spin. Its barriers differed from our DFT code's by a mean 0.004 eV (0.6% of their mean size), and by at most 0.03."], "outcome": "The top is a saddle that was converged on DFT's forces, with a negative curvature along its mode. DFT relaxations from its two sides gave the structures before and after it. Those could stop at 0.05 eV/Å, so either may be a shelf and no true minimum.", "top_above_the_reactants_eV": {"rev-vdW-DF2": 1.47, "r²SCAN+rVV10": 1.57, "optB88-vdW": 1.53, "RPBE": 1.65, "range": "0.18 eV, 12% of their mean size (0.10 eV without RPBE)"}, "top_above_the_free_molecule_eV": {"rev-vdW-DF2": 0.58, "r²SCAN+rVV10": 0.59, "optB88-vdW": 0.6, "RPBE": 1.24, "range": "0.66 eV, 88% of their mean size (0.02 eV without RPBE)", "signs": "agree"}, "reaction_energy_eV": {"rev-vdW-DF2": 0.14, "r²SCAN+rVV10": 0.1, "optB88-vdW": 0.14, "RPBE": 0.38, "range": "0.28 eV, 147% of their mean size (0.04 eV without RPBE)", "signs": "agree"}, "rates": {"about": "By transition-state theory, at kT/h over the highest in free energy of the top and the two sides, with no tunnelling, diffusion or count of equivalent paths. Where two fragments meet, a constant is per site, and is to be multiplied by both coverages. The adsorbate's atoms vibrate harmonically on a rigid slab, with imaginary modes and those under 50 cm⁻¹ raised to that, which understates the entropy of what is loosely bound.", "°C": [200, 300, 400], "forward": {"rev-vdW-DF2_zero_point_change_to_the_top_eV": -0.2, "rev-vdW-DF2_prefactor_over_the_top_at_300_°C_per_s": "8.2e+11", "log10_rate_constant_per_s": {"rev-vdW-DF2": [-1.7, 0.7, 2.4], "r²SCAN+rVV10": [-2.8, -0.2, 1.7], "optB88-vdW": [-2.3, 0.2, 2.0], "RPBE": [-3.6, -0.9, 1.0], "range": [1.9, 1.6, 1.4], "range_without_RPBE": [1.1, 0.9, 0.7]}}, "backward": {"rev-vdW-DF2_zero_point_change_to_the_top_eV": -0.04, "rev-vdW-DF2_prefactor_over_the_top_at_300_°C_per_s": "1.8e+13", "log10_rate_constant_per_s": {"rev-vdW-DF2": [-0.6, 1.9, 3.6], "r²SCAN+rVV10": [-2.1, 0.6, 2.5], "optB88-vdW": [-1.2, 1.4, 3.2], "RPBE": [0.0, 2.4, 4.0], "range": [2.1, 1.8, 1.5], "range_without_RPBE": [1.5, 1.3, 1.1]}}, "from_the_gas": {"about": "Of an ideal gas that is trapped at every collision, and then either leaves or takes this step, on 15 sites a nm².", "collisions_per_site_and_s_at_10_Pa": [14000.0, 13000.0, 12000.0], "log10_chance_per_collision": {"rev-vdW-DF2": [-8.5, -7.6, -6.9], "r²SCAN+rVV10": [-8.7, -7.7, -7.0], "optB88-vdW": [-8.7, -7.8, -7.0], "RPBE": [-15.6, -13.4, -11.8], "range": [7.1, 5.8, 4.9], "range_without_RPBE": [0.2, 0.2, 0.1]}}}, "in_rev-vdW-DF2": {"apart": {"CH3OH*": "O to 1 Sc", "CH2OH*": "C to 1 Al and 1 Sc; O to 1 Sc", "H*": "H to 2 Al and 1 Sc"}, "along_the_path": {"before": {"eV_against_the_top_on_the_structures_mesh": -1.48, "parting_C1–H2_Å": 1.1, "bonded": "O to 1 Sc"}, "top": {"eV_against_the_top_on_the_structures_mesh": 0.0, "parting_C1–H2_Å": 1.65, "bonded": "C to 1 Sc; H to 1 Al and 1 Sc; O to 1 Sc"}, "after": {"eV_against_the_top_on_the_structures_mesh": -1.23, "parting_C1–H2_Å": 2.98, "bonded": "C to 1 Al and 1 Sc; H to 2 Al and 1 Sc; O to 1 Sc"}}, "at_the_top": {"bonds_to_the_slab_Å": {"C1–Sc(s)": [2.47], "H2–Al(s)": [1.88], "H2–Sc(s)": [1.98], "O5–Sc(s)": [2.33]}, "own_bonds_Å": {"C1–H3": 1.1, "C1–H4": 1.09, "C1–O5": 1.42, "O5–H6": 0.98}, "bader_charge_e": -0.82, "bader_charges_e": {"C1": 0.23, "H2": -0.6, "H3": 0.04, "H4": 0.05, "O5": -1.1, "H6": 0.55}, "work_function_eV": {"clean": 4.43, "with_it": 4.07}, "d_band_centre_of_the_bonded_atoms_when_clean_eV": 1.95, "largest_move_of_a_slab_atom_Å": 0.23, "wavenumbers_cm-1": "953i 68 85 190 224 329 449 478 816 955 1028 1076 1283 1323 1419 2978 3069 3443", "structure_Å": "C1 0.00 0.00 2.27; H2 1.06 0.25 1.03; H3 0.89 -0.05 2.92; H4 -0.72 -0.79 2.50; O5 -0.68 1.24 2.32; H6 -0.03 1.98 2.35; Sc(s) -0.52 0.88 0.02; Al(s) 2.39 0.97 -0.07"}}, "notes": ["No barrier was sought between the gas and its adsorbed state."], "run_times": ["a search for a fragment's poses with the learned potential PET-MAD (70 atoms): 128 s on 16 vCPUs (AMD EPYC).", "a search for a step's saddles with the learned potential PET-MAD (70 atoms): 1,310 s on 16 vCPUs (Intel Xeon).", "rev-vdW-DF2 search for a saddle and its ends in our DFT code, with the learned potential PET-MAD choosing the steps, 2 runs (70 atoms): 377 to 1,517 s each on 16 vCPUs (AMD EPYC, Intel Xeon).", "rev-vdW-DF2 relaxation of a slab in our DFT code (64 atoms): 17 s on 16 vCPUs (AMD EPYC).", "rev-vdW-DF2 single point on a slab in our DFT code, with a search for lower electronic states, 3 runs (64 to 70 atoms): 14 to 485 s each on 16 vCPUs (AMD EPYC, Intel Xeon).", "r²SCAN+rVV10 single point on a slab in our DFT code, with a search for lower electronic states, 2 runs (64 to 70 atoms): 59 to 246 s each on 16 vCPUs (AMD EPYC, Intel Xeon).", "optB88-vdW single point on a slab in our DFT code, with a search for lower electronic states, 2 runs (64 to 70 atoms): 23 to 43 s each on 16 vCPUs (AMD EPYC).", "RPBE single point on a slab in our DFT code, with a search for lower electronic states, 2 runs (64 to 70 atoms): 12 to 24 s each on 16 vCPUs (AMD EPYC).", "searches for saddles and their ends with a learned potential, and not DFT (70 atoms): 25 s on one shared H100.", "rev-vdW-DF2 force constants of an adsorbate by finite differences in our DFT code (70 atoms): 448 s on 16 vCPUs (AMD EPYC)."]}